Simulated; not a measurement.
{"property": "binding of a point defect to a dislocation", "host": "InP", "host_structure": "zinc-blende", "dislocation": "90° Shockley partial", "burgers_vector": "1/6⟨112⟩, 2.41 Å long", "line": "⟨110⟩", "glide_plane": "{111}", "core": "In core", "form": "glide set, with the double-period reconstruction", "defect": "O in place of P", "series": ["Substitutes for P, and its vacancy, at the 90° Shockley partial (In core; double period) in InP, by defect", "O in place of P at the dislocations of InP, by dislocation"], "definition": "The defect's energy in the perfect crystal less that at its best place found at the core, each over the same cell without it, so that a positive value means attraction. The defect is defined by the atoms added and removed, and may take any shape. The main value has the Fermi level 64% of the way up each method's own gap, which is about as near to the middle as the clean cores stay neutral in HSE06, and on each side the charge that HSE06 makes stable there, among those found. The cores' own bands keep their filling.", "cell": "A periodic cell of 576 atoms, 16.7 Å long along the line, has two straight dislocations of opposite sign, joined by a ribbon of intrinsic stacking fault. Each lies 20 Å from the nearest other, and the cell was strained to cancel its mean stress, except along the line. The two cores are chemically unlike, and can carry opposite charges, which shifts each one's electrostatic potential. One dislocation takes the defect.", "method": "Plane-wave PAW DFT in our DFT code, at 0 K, with no vibrations or spin–orbit coupling. Every run has a cutoff of 330 eV (the middle of its fade, and below the program's default for many elements) and Gaussian smearing of 0.01 eV. r²SCAN relaxed the structures, at its own lattice. The values in HSE06 and a dielectric-dependent r²SCAN hybrid (10.3% exact exchange, which is 1/ε∞ in r²SCAN) are single points on those. Each supercell's energy follows our DFT code's search for lower electronic states, magnetic ones included. The reference is a perfect supercell of 576 atoms with the same length along the line. Forces are under 0.02 eV/Å, at the k-point (¼, ¼, ¼). Charged cells have Kumagai and Oba's correction, with r²SCAN's static permittivity (a mean of 12.7), and the two cells are aligned by the potential at the atoms farthest from the cores. A charge counts only where our own test finds its carriers bound to the defect, and not spread through the cell or along a core. A carrier that only a hybrid's own relaxation would trap is missed.", "search": "At the core the learned potential PET-MAD made 66 relaxations, from unlike sites and from random leaps. At each charge of the main search another learned potential relaxed 46 starts. DFT relaxed 24 structures: the lowest of those and some sites picked for their strain or bonding, and at other charges its own lowest and some with a bond opened, and some for their likeness to the crystal's best. The perfect crystal was searched likewise, with 8 in DFT.", "known_errors": "This kind of calculation missed its small check against measurements. In Si, r²SCAN binds neutral O 44% and neutral B 90% more strongly than measured, and neutral Au 53% more weakly, though measurements average over sites. A weaker check of sites, mostly against images of nitride alloys, passed with 9 of 10: in eight cases in GaN, AlN and diamond (four from one experiment) r²SCAN puts the solute on the observed side of the core, as its size alone would, and in GaN it picks the dislocation that gathers more Al, but not the one that gathers more Mg. Binding energies in other hosts, and the charge levels, are unchecked. In 15 repeats, a cell with 1.8 times the atoms changed r²SCAN's binding by 0.025 eV (3%) on average, and by up to 0.08 eV (20%) for a charged dopant in GaAs. In 5, a longer line changed it by 0.016 eV (1%) on average. In 29 random cases, two searches from different seeds, one twice as wide and neither with exchanges of atoms, gave main values within 0.05 eV in 25. For a vacancy and an interstitial in SiC they differed by 0.6 and 0.7 eV (19 and 66%). In 6 cases the energy at some charge differed by over 0.1 eV, so the other charges and the levels are less sure. On 67 bindings in 14 semiconductors, r²SCAN in VASP differed by 0.024 eV (2%) on average, and at most by 0.18 eV (43%), for Cu in InP. That leaves out five in which VASP ended in another spin state, and those in which it gave no value. In 58 tests of r²SCAN, PBEsol and RPBE on small cells, these settings gave forces within 0.5% of those at 600 eV with the default cores.", "doubts": ["A charged defect's binding here includes the electrostatic potential of a charged line, which depends on the distance to the other core, and in a real crystal on its screening."], "charge": {"at_the_core": 1, "in_the_perfect_crystal": 1}, "binding_energy_eV": {"r²SCAN": 0.96, "HSE06": 1.02, "dielectric-dependent r²SCAN hybrid": 1.01}, "agreement": "All find attraction. They span 0.06 eV, or 6% of their mean size.", "by_charge": {"+3": {"r²SCAN at the core": "4 In at 2.25–2.47 Å, 0.0 μB, but not stable while the clean core is neutral, so the core itself may hold these carriers", "r²SCAN in the perfect crystal": "not calculated"}, "+2": {"r²SCAN at the core": "4 In at 2.25–2.47 Å, 1.0 μB, but not stable while the clean core is neutral, so the core itself may hold these carriers", "r²SCAN in the perfect crystal": "not calculated"}, "+1": {"r²SCAN at the core": "4 In at 2.25–2.48 Å, 0.0 μB", "r²SCAN in the perfect crystal": "4 In at 2.35–2.36 Å, 0.0 μB", "binding_eV": {"r²SCAN": 0.96, "HSE06": 1.02}}, "0": {"r²SCAN at the core": "4 In at 2.29–2.39 Å, 1.0 μB, but not stable while the clean core is neutral, so the core itself may hold these carriers", "r²SCAN in the perfect crystal": "4 In at 2.30–2.31 Å, 1.0 μB"}, "−1": {"r²SCAN at the core": "leaves electrons in a band", "r²SCAN in the perfect crystal": "4 In at 2.27 Å, 0.0 μB, and metastable, as freeing carriers to a band gains 0.11 eV"}, "−3": {"r²SCAN at the core": "not calculated", "r²SCAN in the perfect crystal": "leaves electrons in a band"}}, "charge_levels": {"about": "Transitions between the charges that count, in eV above the perfect crystal's valence edge, so with no shallow, hydrogen-like ones. HSE06 has only the charges that r²SCAN makes stable in or near its gap, at the core or in the crystal. The core's are given only within the window in which the clean core stays neutral, as judged by the clean array's bands and by opening a bond to trap two carriers.", "r²SCAN": {"crystal's_gap": 1.03, "in_the_perfect_crystal": {"+1/0": 0.87}, "window": [0.54, 1.03], "at_the_core": "none found", "binding_eV_with_the_Fermi_level_at_the_window's_ends": [0.96, 0.8]}, "HSE06": {"crystal's_gap": 1.36, "in_the_perfect_crystal": {"+1/0": 1.14}, "window": [0.82, 1.35], "at_the_core": "none found", "binding_eV_with_the_Fermi_level_at_the_window's_ends": [1.02, 0.81]}}, "by_place": {"about": "r²SCAN's binding at each unlike place that it relaxed, with the charge +1 there and in the perfect crystal.", "columns": ["x from the core's middle (Å)", "y", "the clean site's volume (% over the crystal's)", "nearest atoms", "binding (eV)"], "rows": [[-3.8, 3.6, -1.9, "4 In at 2.25–2.48 Å", 0.96], [-4.7, 0.0, -2.9, "4 In at 2.24–2.47 Å", 0.94], [0.8, -0.2, 0.6, "3 In at 2.15–2.20 Å", 0.92], [3.2, 3.6, -2.7, "4 In at 2.23–2.44 Å", 0.92], [-3.4, -3.6, 7.4, "3 In at 2.20–2.21 Å", 0.03], [-11.2, -10.3, 0.1, "4 In at 2.35–2.36 Å", -0.03, "between the dislocations"]]}, "structures_in_r²SCAN": {"about": "Of the main states. Atoms are given in Å from the guest, with z along the line, and at the core y normal to {111}. The crystal's nearest neighbours are 2.56 Å apart. A Löwdin charge depends on its basis, and suits only a comparison of the two places.", "clean_core": {"period_ang": 8.35, "in_8.35_ang_of_line": {"rings_of_3_4_5_or_7_atoms": {"5": 4, "7": 8}, "atoms_without_their_four_usual_neighbours": {"In bonded to 1 In and 3 P": 4}}, "shortest_and_longest_bonds_ang": {"In–P": [2.5, 2.69], "In–In": [2.79, 2.79]}, "least_and_greatest_bond_angle_deg": [94, 139]}, "at_the_core": {"ang_from_the_core's_middle": 5.3, "side": "the extra half-plane's (compressed)", "clean_site's_Voronoi_volume_percent_over_the_crystal's": -1.9, "clean_site's_neighbours": {"In": 4}, "electron's_potential_energy_at_the_clean_site_over_the_far_atoms'_eV": 0.51, "nearest_atoms": "4 In at 2.25–2.48 Å", "ang_off_its_site": 0.15, "host_atoms_that_moved_over_0.3_bonds": 0, "Lowdin_charge_e": -0.72, "moment_added_to_the_cell_muB": 0.0, "charge_correction_eV": 0.06, "atoms": ["O 0.00 0.00 0.00", "In -1.02 0.59 -1.92", "In -1.04 0.59 1.91", "In 2.19 0.63 -0.05", "In 0.49 -2.42 0.18", "P 2.29 3.18 -0.04", "P -1.20 3.14 2.04", "P -1.19 3.14 -2.06", "P -3.42 -0.27 -2.02", "P -3.43 -0.28 2.03", "P 3.48 -0.11 2.01", "P 3.43 -0.23 -2.12", "P -0.67 -3.53 -1.88", "P 0.04 -0.27 4.07", "P 0.04 -0.27 -4.10", "In 2.99 -2.56 1.53", "P -0.88 -3.62 2.07"]}, "in_the_perfect_crystal": {"nearest_atoms": "4 In at 2.35–2.36 Å", "ang_off_its_site": 0.0, "host_atoms_that_moved_over_0.3_bonds": 0, "Lowdin_charge_e": -0.72, "moment_added_to_the_cell_muB": 0.0, "charge_correction_eV": 0.06, "atoms": ["O 0.00 0.00 0.00", "In 0.00 -2.35 0.00", "In 2.22 0.78 0.00", "In -1.11 0.78 -1.92", "In -1.11 0.78 1.93", "P -1.17 3.34 -2.03", "P -3.54 -0.01 -2.03", "P 1.19 -3.33 -2.05", "P 3.53 -0.01 -2.05", "P -1.17 3.34 2.04", "P 1.19 -3.33 2.06", "P -3.54 -0.01 2.04", "P 3.53 -0.01 2.06", "P 2.35 3.35 0.00", "P -2.37 -3.33 0.00", "P 0.01 -0.01 -4.10", "P 0.01 -0.01 4.10"]}}, "run_times": ["r²SCAN relaxation of the host alone in the dipole's cell, with a search for lower electronic states, in our DFT code (576 atoms): 53 s on one H100.", "a search of a defect's sites and shapes, with the learned potential PET-MAD, 2 runs (576 atoms): 206 to 247 s each on 16 vCPUs (AMD EPYC).", "r²SCAN relaxation of the defect in the dipole's cell, with a search for lower electronic states, in our DFT code, 24 runs (576 atoms): 50 to 222 s each on one H100.", "relaxations with a learned potential, and not DFT, 9 runs (576 atoms): 4 to 10 s each on one shared H100.", "r²SCAN relaxation of the host after the guest has left, in the dipole's cell, with a search for lower electronic states, in our DFT code (576 atoms): 70 s on one H100.", "HSE06 single point of the defect in the dipole's cell, with a search for lower electronic states, in our DFT code, 3 runs (576 atoms): 135 to 138 s each on one H100.", "HSE06 single point of the host alone in the dipole's cell, with a search for lower electronic states, in our DFT code (576 atoms): 114 s on one H100.", "r²SCAN relaxation of carriers that the clean core traps, in the dipole's cell, with a search for lower electronic states, in our DFT code (576 atoms): 54 s on one H100.", "HSE06 single point of carriers that the clean core traps, in the dipole's cell, with a search for lower electronic states, in our DFT code (576 atoms): 113 s on one H200.", "r²SCAN relaxation of carriers that the clean core traps, in the dipole's cell, with a search for lower electronic states, in our DFT code (576 atoms): 85 s on one H200.", "dielectric-dependent r²SCAN hybrid single point of the defect in the dipole's cell, with a search for lower electronic states, in our DFT code (576 atoms): 163 s on one H100.", "dielectric-dependent r²SCAN hybrid single point of the host alone in the dipole's cell, with a search for lower electronic states, in our DFT code (576 atoms): 139 s on one H200.", "r²SCAN relaxation of the host alone in the perfect supercell, with a search for lower electronic states, in our DFT code (576 atoms): 46 s on one H100.", "r²SCAN relaxation of the defect in the perfect supercell, with a search for lower electronic states, in our DFT code, 8 runs (576 atoms): 49 to 126 s each on one H100.", "HSE06 single point of the defect in the perfect supercell, with a search for lower electronic states, in our DFT code, 3 runs (576 atoms): 134 to 138 s each on one H100.", "HSE06 single point of the host alone in the perfect supercell, with a search for lower electronic states, in our DFT code (576 atoms): 111 s on one H200.", "dielectric-dependent r²SCAN hybrid single point of the defect in the perfect supercell, with a search for lower electronic states, in our DFT code (576 atoms): 167 s on one H100.", "dielectric-dependent r²SCAN hybrid single point of the host alone in the perfect supercell, with a search for lower electronic states, in our DFT code (576 atoms): 148 s on one H200."]}